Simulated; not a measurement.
{"material": "amorphous Si₄O₅N₂", "defect": "interstitial O", "method": "These results are calculated by density functional theory, in the hybrid HSE06 unless a key names another functional. The film is modelled by 6 periodic cells, with no surface, which were chosen from 32 for a low energy, a wide gap and few dangling bonds. First learned NEP potentials quenched them from the melt at about 4 K/ps and a chosen density, with springs against gas molecules, and the learned PET-MAD-S 1.6 annealed those. r²SCAN then aged each by keeping whichever of over 100 local disturbances lowered it, and r²SCAN+rVV10 relaxed it to zero stress. Plain r²SCAN then relaxed its atoms once more. Each site is a random hollow of a cell. The film only relaxes about the defect, and isn't melted or annealed with it. The search can move the defect by a bond or more, and to another place at each charge. Our plane-wave PAW DFT code relaxed each charge at fixed volume and spin, first in r²SCAN (500 eV) from distorted starts and from the neighbouring charges' structures, and then in HSE06 (450 eV) from the best of those, at the k-point (¼, ¼, ¼), with Γ too for the band edges. Spin–orbit coupling and zero-point motion are left out. Charged cells have Kumagai and Oba's correction, and vertical levels that of Gake et al., both in our own code, with the film's dielectric constants from perturbation theory in r²SCAN, at Γ in one to three of its cells.", "known_error": "In our tests, mostly on vacancies, H and main-group guests in oxides and nitrides, a site's thermodynamic level in HSE06 moved by 0.05 eV in VASP at the same structures (root mean square), by 0.2 in a cell four times as large, and by 0.2 with 60% more starts, which moved a mean of six sites by 0.1. Most hardly moved, and a few by 1 eV or more. Those starts moved HSE06's vertical levels by 0.4 eV, and formation energies in both HSE06 and r²SCAN by 0.2, apart from two sites in Si₃N₄. Where we compared them, HSE06's gaps of such cells lay from about 1.5 eV under measured ones (SiO₂ and AlN) to about 1 over (Nb₂O₅), so whether a level near an edge is in a real film's gap isn't settled.", "check_against_measurements": "We found no measured level of an identified defect in an amorphous nitride. In HSE06, eleven vertical levels in amorphous oxides were 0.9 eV from measured absorption, photoemission and detrapping energies (root mean square), which misses our bar of 0.6, though an absorption also has the attraction that these leave out. The error in a change was 1.2 eV, against 2.1 for predicting none. HSE06's thermodynamic levels in two silicate glasses failed against redox potentials in melts: under 80% of pairs were in order, and changes were worse than predicting none. A melt compensates each charge and these cells don't, and the errors follow the defect's charge, by about 1 eV for each unit.", "warnings": ["Some of these results are doubtful; see the notes after them."], "definitions": "A level is the Fermi level at which two relaxed charges are equal in energy, whatever barrier lies between them. A vertical level keeps the atoms of its first charge, and has no attraction between electron and hole. Each method's edges are its own highest filled and lowest empty levels of the same cell with nothing added. They can be tail states, and they and the film's own traps can lie on the miscoordinated atoms that a fast quench leaves. U is the level at which a charge gains an electron less that at which it loses one. It is given only at sites where every carrier is on or beside the defect, so its mean needn't be the difference of the mean levels. A carrier counts as spread if under about half of it lies in a sphere of 15 atoms' volume. So small a cell can't hold a shallow, hydrogen-like state. A state with no unpaired electron is spin-restricted. Each method has its own state of each charge, which is the lowest that it found, except that one with a spread carrier has to be 0.7 eV lower to count, and one with a carrier trapped elsewhere 0.5 eV. Charges that weren't tried can be lower, as the film itself can trap further carriers. A bond is any contact within 0.45 Å of the covalent radii's sum that no third atom bridges at over 80°. Formation energies have the Fermi level at the method's own valence edge, and exchange atoms with O₂ molecules. They leave out what the glass itself gained, where undoing the defect shows a gain.", "charges_tried": ["+1", "0", "−1", "−2"], "sites": 6, "levels": [{"charges": "+1/0", "above_valence_edge_in_hse06_ev": {"mean": 0.56, "standard_deviation": 0.42, "sites": 6}, "below_conduction_edge_in_hse06_ev": {"mean": 4.9, "standard_deviation": 0.34, "sites": 6}, "above_valence_edge_by_site_in_hse06_ev": [1.25, 0.68, 0.43, 0.07, 0.22, 0.71], "above_valence_edge_where_all_carriers_are_on_or_beside_the_defect_in_hse06_ev": {"mean": 0.79, "standard_deviation": 0.42, "sites": 3}, "above_valence_edge_in_r2scan_ev": {"mean": -0.02, "standard_deviation": 0.36, "sites": 6}, "notes_on_hse06": ["At 2 of the 6 sites a carrier lies mainly on the film's atoms beyond the defect's first neighbours at charge +1, in a trap that the film has anyway or that the defect made, or the defect has moved.", "At 1 of the 6 sites a carrier lies mainly on the film's atoms beyond the defect's first neighbours at charge +1 and 0, in a trap that the film has anyway or that the defect made, or the defect has moved."]}, {"charges": "0/−1", "above_valence_edge_in_hse06_ev": {"mean": 2.87, "standard_deviation": 1.32, "sites": 6}, "below_conduction_edge_in_hse06_ev": {"mean": 2.59, "standard_deviation": 1.15, "sites": 6}, "above_valence_edge_by_site_in_hse06_ev": [3.91, 3.83, 2.56, 1.75, 0.98, 4.18], "above_valence_edge_where_all_carriers_are_on_or_beside_the_defect_in_hse06_ev": {"mean": 3.09, "standard_deviation": 1.34, "sites": 5}, "above_valence_edge_in_r2scan_ev": {"mean": 1.98, "standard_deviation": 1.26, "sites": 6}, "notes_on_hse06": ["At 1 of the 6 sites a carrier lies mainly on the film's atoms beyond the defect's first neighbours at charge 0 and −1, in a trap that the film has anyway or that the defect made, or the defect has moved."]}, {"charges": "−1/−2", "above_valence_edge_in_hse06_ev": {"mean": 2.36, "standard_deviation": 0.36, "sites": 6}, "below_conduction_edge_in_hse06_ev": {"mean": 3.1, "standard_deviation": 0.27, "sites": 6}, "above_valence_edge_by_site_in_hse06_ev": [2.94, 2.14, 2.46, 2.2, 1.89, 2.5], "above_valence_edge_where_all_carriers_are_on_or_beside_the_defect_in_hse06_ev": {"mean": 2.39, "standard_deviation": 0.4, "sites": 5}, "above_valence_edge_in_r2scan_ev": {"mean": 1.76, "standard_deviation": 0.39, "sites": 6}, "notes_on_hse06": ["At 1 of the 6 sites a carrier lies mainly on the film's atoms beyond the defect's first neighbours at charge −1, in a trap that the film has anyway or that the defect made, or the defect has moved."]}, {"charges": "0/−2", "above_valence_edge_in_hse06_ev": {"mean": 2.61, "standard_deviation": 0.79, "sites": 6}, "below_conduction_edge_in_hse06_ev": {"mean": 2.84, "standard_deviation": 0.63, "sites": 6}, "above_valence_edge_by_site_in_hse06_ev": [3.43, 2.99, 2.51, 1.97, 1.43, 3.34], "above_valence_edge_where_all_carriers_are_on_or_beside_the_defect_in_hse06_ev": {"mean": 2.74, "standard_deviation": 0.81, "sites": 5}, "above_valence_edge_in_r2scan_ev": {"mean": 1.87, "standard_deviation": 0.76, "sites": 6}, "notes_on_hse06": ["At 1 of the 6 sites a carrier lies mainly on the film's atoms beyond the defect's first neighbours at charge 0, in a trap that the film has anyway or that the defect made, or the defect has moved."]}], "vertical_levels": [{"from_charge": "+1", "to_charge": "0", "above_valence_edge_in_hse06_ev": {"mean": 2.96, "standard_deviation": 0.9, "sites": 3}, "below_conduction_edge_in_hse06_ev": {"mean": 2.49, "standard_deviation": 1.18, "sites": 3}, "above_valence_edge_by_site_in_hse06_ev": [2.76, 2.18, 3.94, null, null, null], "notes_on_hse06": ["At 3 of the 6 sites there is no value, as a carrier lay away from the defect, the orbital nearest the gap wasn't the defect's, the changed state wasn't found on it, or a calculation failed. The mean leaves such sites out."]}, {"from_charge": "0", "to_charge": "+1", "above_valence_edge_in_hse06_ev": {"mean": -0.42, "standard_deviation": 0.35, "sites": 2}, "below_conduction_edge_in_hse06_ev": {"mean": 6.06, "standard_deviation": 0.09, "sites": 2}, "above_valence_edge_by_site_in_hse06_ev": [-0.18, -0.67, null, null, null, null], "notes_on_hse06": ["At 2 of the 6 sites it lies within the valence band.", "At 4 of the 6 sites there is no value, as a carrier lay away from the defect, the orbital nearest the gap wasn't the defect's, the changed state wasn't found on it, or a calculation failed. The mean leaves such sites out."]}, {"from_charge": "−1", "to_charge": "0", "above_valence_edge_in_hse06_ev": {"mean": 0.6, "sites": 1}, "below_conduction_edge_in_hse06_ev": {"mean": 4.72, "sites": 1}, "above_valence_edge_by_site_in_hse06_ev": [null, 0.6, null, null, null, null], "notes_on_hse06": ["At 5 of the 6 sites there is no value, as a carrier lay away from the defect, the orbital nearest the gap wasn't the defect's, the changed state wasn't found on it, or a calculation failed. The mean leaves such sites out."]}, {"from_charge": "−1", "to_charge": "−2", "above_valence_edge_in_hse06_ev": {"mean": 4.87, "standard_deviation": 0.78, "sites": 5}, "below_conduction_edge_in_hse06_ev": {"mean": 0.56, "standard_deviation": 0.75, "sites": 5}, "above_valence_edge_by_site_in_hse06_ev": [4.56, 5.54, 4.79, null, 3.76, 5.68], "notes_on_hse06": ["At 1 of the 6 sites it lies within the conduction band.", "At 1 of the 6 sites there is no value, as a carrier lay away from the defect, the orbital nearest the gap wasn't the defect's, the changed state wasn't found on it, or a calculation failed. The mean leaves such sites out."]}, {"from_charge": "−2", "to_charge": "−1", "above_valence_edge_in_hse06_ev": {"mean": 1.06, "sites": 1}, "below_conduction_edge_in_hse06_ev": {"mean": 4.01, "sites": 1}, "above_valence_edge_by_site_in_hse06_ev": [null, null, 1.06, null, null, null], "notes_on_hse06": ["At 5 of the 6 sites there is no value, as a carrier lay away from the defect, the orbital nearest the gap wasn't the defect's, the changed state wasn't found on it, or a calculation failed. The mean leaves such sites out."]}], "u_by_charge_in_hse06_ev": {"0": {"mean": 2.65, "standard_deviation": 0.51, "sites": 3}, "−1": {"mean": -0.71, "standard_deviation": 1.11, "sites": 5}}, "states_in_hse06": [{"charge": "+1", "sites_by_where_its_carriers_lie": {"on or beside the defect": 3, "some trapped elsewhere in the film": 3}, "sites_where_it_is_the_lowest_of_the_charges_tried_somewhere_in_the_gap": 6, "sites_by_unpaired_electrons": {"1": 6}, "sites_by_element_with_most_spin": {"N": 5, "O": 1}, "sites_with_a_new_bond_between_anions": {"N–O": 4, "N–N": 1}, "formation_energy_in_hse06_ev": {"mean": -0.83, "standard_deviation": 0.89, "sites": 6}, "formation_energy_in_r2scan_ev": {"mean": -0.37, "standard_deviation": 0.81, "sites": 6}}, {"charge": "0", "sites_by_where_its_carriers_lie": {"on or beside the defect": 5, "some trapped elsewhere in the film": 1}, "sites_where_it_is_the_lowest_of_the_charges_tried_somewhere_in_the_gap": 6, "sites_by_unpaired_electrons": {"0": 5, "2": 1}, "sites_by_element_with_most_spin": {"N": 1}, "sites_with_a_new_bond_between_anions": {"N–O": 4, "N–N": 1}, "formation_energy_in_hse06_ev": {"mean": -0.27, "standard_deviation": 0.5, "sites": 6}, "formation_energy_in_r2scan_ev": {"mean": -0.39, "standard_deviation": 0.49, "sites": 6}}, {"charge": "−1", "sites_by_where_its_carriers_lie": {"on or beside the defect": 5, "some trapped elsewhere in the film": 1}, "sites_where_it_is_the_lowest_of_the_charges_tried_somewhere_in_the_gap": 2, "sites_by_unpaired_electrons": {"1": 6}, "sites_by_element_with_most_spin": {"N": 6}, "formation_energy_in_hse06_ev": {"mean": 2.6, "standard_deviation": 0.82, "sites": 6}, "formation_energy_in_r2scan_ev": {"mean": 1.59, "standard_deviation": 0.78, "sites": 6}}, {"charge": "−2", "sites_where_it_is_the_lowest_of_the_charges_tried_somewhere_in_the_gap": 6, "sites_by_unpaired_electrons": {"0": 6}, "formation_energy_in_hse06_ev": {"mean": 4.96, "standard_deviation": 1.11, "sites": 6}, "formation_energy_in_r2scan_ev": {"mean": 3.34, "standard_deviation": 1.07, "sites": 6}}], "film": {"cells": 6, "atoms_in_a_cell": {"N": 20, "O": 50, "Si": 40}, "atoms_of_all_its_cells_by_number_of_bonds_in_r2scan": {"N": {"2": 3, "3": 117}, "O": {"2": 298, "3": 2}, "Si": {"3": 1, "4": 239}}, "density_in_r2scan_rvv10_g_per_cm3": 2.5, "static_dielectric_constant_in_r2scan": 4.69, "electronic_dielectric_constant_in_r2scan": 2.55, "gap_in_hse06_ev": 5.45, "gap_in_r2scan_ev": 4.48, "cells_found_to_trap_one_hole_stably_with_nothing_added_in_hse06": "6 of 6", "level_of_that_hole_above_valence_edge_in_hse06_ev": {"mean": 0.21, "standard_deviation": 0.18, "sites": 6}, "cells_found_to_trap_one_electron_stably_with_nothing_added_in_hse06": "6 of 6", "level_of_that_electron_above_valence_edge_in_hse06_ev": {"mean": 4.62, "standard_deviation": 0.86, "sites": 6}}, "notes_on_the_results": {"warnings": ["HSE06 often shares a hole between two O in silica, as at five of our six sites of Al there, where spin resonance finds it on one."]}, "run_times": ["a batch of r²SCAN relaxations in our DFT code, 142 runs (110 to 111 atoms): 12 to 1,281 s each on 16 vCPUs (AMD EPYC).", "a batch of r²SCAN single points in our DFT code, 6 runs (110 atoms): 8 to 16 s each on 16 vCPUs (AMD EPYC).", "a batch of HSE06 relaxations in our DFT code, 48 runs (2 to 111 atoms): 22 to 1,139 s each on 16 vCPUs (AMD EPYC).", "a batch of HSE06 single points in our DFT code, 11 runs (110 to 111 atoms): 26 to 555 s each on 16 vCPUs (AMD EPYC, Intel Xeon)."]}